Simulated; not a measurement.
{"formula": "NbRuSn", "space_group": "P-62m", "property": "optical response and colour of a metal", "method": {"name": "r²SCAN", "program": "dft", "known_error": "In our tests on 21 metals, its reflectance near 633 nm missed the measured one by 4 percentage points in the median, but by 19 to 28 in copper, TiN and AuAl₂, and in an earlier test by 38 in VN."}, "notes": ["The spectrum is that of independent particles, without local fields or spin–orbit coupling. The free electrons' damping isn't calculated, but taken as 0.1 eV. The transitions between bands are smeared by 0.1 eV, and their lifetimes, which would smooth peaks and dips, are left out.", "A reflectance is a flat surface's at normal incidence, and the colour is that of its mirror reflection in daylight. They and ε are means over polarisations. The film is free-standing and has that mean ε, and the sunlight is AM1.5G. The sphere is far smaller than the wavelength, and a value for a range is a mean over photon energy.", "The lowest plasmon is taken as the first energy at which ε₁ rises through zero with an ε₂ under 2, or under 5 if that zero is sharp. The strongest peak of energy loss can lie far higher. Over 8 eV ε₁ often grazes zero, so the plasmon can be many eV wide, and another zero could have counted. Its energy hasn't been tested against measurement."], "values": {"unscreened_plasma_energy_of_free_electrons_eV": 2.67, "least_unscreened_plasma_energy_over_polarisations_eV": 1.94, "polarisation_of_plasmon_and_onset": "along c", "lowest_plasmon_eV": 19.14, "interband_onset_eV": null, "reflectance_percent": {"450 nm": 58, "550 nm": 57, "633 nm": 55, "650 nm": 55}, "permittivity_at_633_nm": {"ε1": 18, "ε2": 30}, "interband_ε2": {"0.5 eV": 12, "0.75 eV": 29, "1 eV": 16, "1.25 eV": 26, "1.5 eV": 32, "2 eV": 30, "3 eV": 25, "5 eV": 9.0}, "colour_CIELAB": {"L*": 80, "a*": -1, "b*": -1, "C*": 1}, "sunlight_absorbed_by_an_opaque_piece_percent": 44, "daylight_through_a_10_nm_film_percent": 12, "width_of_hyperbolic_range_eV": 0.12, "absorption_of_a_small_sphere_in_water_um2_per_um3": {"400 to 700 nm": 7.9, "700 to 1350 nm": 2.4}, "mean_interband_ε2_from_800_to_2500_nm": 24}, "structure": {"cell": {"a": 7.621, "c": 3.084}, "sites": [["Nb", "3f", 0.3722, 0, 0], ["Ru", "1a", 0, 0, 0], ["Ru", "2d", "1/3", "2/3", 0.5], ["Sn", "3g", 0.708, 0, 0.5]], "relaxed_in": "r²SCAN", "starting_structure": "a calculated one from the Alexandria database"}, "ground_state": {"method": "r²SCAN", "program": "dft", "energy_above_hull_meV_per_atom": 101, "magnetic_order": "none"}, "notes_on_the_results": {"notes": ["The free electrons' plasma energy is 2.67 eV (1.9 across c and 3.7 along c). The plasmon is given for light polarised along c, where the crystal conducts best. That polarisation's ε₁ first rises through zero at 0.55 eV, but with an ε₂ of 20 that is too damped to count as a plasmon. The lowest zero that is sharp, or has little loss, is the plasmon at 19.14 eV.", "Up to 8 eV, the mean ε₂ of the transitions between bands has local peaks of 29 at 0.8 eV and 33 at 2.4 eV. For light polarised along c, the ε₂ of the transitions between bands is already over 1 at 0.3 eV, the lowest energy that is looked at, so no onset is given. A clear window, in which it stays under 1 just above the plasmon, is looked for only where the plasmon lies under 5 eV.", "The absorption of a small sphere of it in water has no strong, clear peak between 0.5 and 5 eV, but rises to 59 μm² per μm³ by 5 eV. The sphere's plasmon needs ε₁ near −3.5 and a small ε₂.", "From 0.33 eV to 0.45 eV the crystal is hyperbolic: ε₁ is negative for one polarisation and positive for another, and in both larger in size than ε₂. The loss matters least at 0.37 eV, where ε is 24 + 13i across c and −54 + 31i along c. Its lower end is set by the positive ε₁, and just beyond it ε is 15 + 16i across c. Its upper end is set by the negative ε₁, and just beyond it ε is −20 + 21i along c."]}, "run_times": {"this_property": ["r²SCAN single point with independent-particle optics (9 atoms, 504 k-points, 144 bands, k·p interpolation between the k-points): 88 s on 4 vCPUs (AMD EPYC)."]}}